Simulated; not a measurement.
{"formula": "Na2In2(HPO4)4·H2O", "space_group": "P-1", "property": "orbital make-up of the electronic states", "method": {"name": "r²SCAN, with Löwdin's projections of the states", "program": "our DFT code", "known_error": "In our tests on 61 crystals, our DFT code and VASP agreed within 0.05 eV on a centre and 1 point on a share nine times in ten, but another choice of orbitals often changes a share by 10 to 60% of itself, and typically moves a centre by 0.1 eV, or by 0.3 for an early metal's d and 0.7 for a metal's p."}, "notes": ["Our DFT code projects the states on free atoms' orbitals, made orthogonal by Löwdin's method, and our own script averages over energy, so counts and shares are approximate.", "A shell's centre is the mean energy of the middle 80% of its filled states, over all its element's atoms, and its marks are the means around their 10% and 90% points. Its count includes its share of the bonds, so a formally empty shell has one too.", "What a shell has below the lowest energy that is counted, as in the 2s bands of N, O and F, is left out, so its count can be short.", "Energies are from the valence-band top, and states are counted down to −12 eV, or −17 for In 5s. A shell may have gaps between its marks, so its centre is a mean and needn't be a level. Weight in a distant band can pull a mark far out, and the centre too.", "The shares of the highest filled and the lowest empty state are means over any states that are degenerate with them. Those within 0.3 eV can differ, since a flatter band nearby can outweigh that state.", "These states are calculated without spin–orbit coupling, which would split In 5p.", "The remaining notes are on the crystal's structure and ground state.", "The gap in r²SCAN is typically 20 to 30% too narrow, by our tests."], "caution": "Some of these results are doubtful; see the notes after them.", "values": {"filled_shells": {"In 5s": {"electrons_per_atom": 0.5, "centre_eV": -6.27, "lower_mark_eV": -8.4, "upper_mark_eV": -2.5}, "In 5p": {"electrons_per_atom": 0.8, "centre_eV": -4.56, "lower_mark_eV": -7.1, "upper_mark_eV": -1.8}, "H 1s": {"electrons_per_atom": 0.4, "centre_eV": -7.16, "lower_mark_eV": -8.8, "upper_mark_eV": -3.8}, "P 3p": {"electrons_per_atom": 1.1, "centre_eV": -4.96, "lower_mark_eV": -7.5, "upper_mark_eV": -2.5}, "O 2p": {"electrons_per_atom": 5.0, "centre_eV": -2.74, "lower_mark_eV": -6.8, "upper_mark_eV": -0.5}}, "shares_within_0.3_eV_of_the_valence_band_top_percent": {"O 2p": 98, "the rest": 2}, "shares_within_0.3_eV_of_the_conduction_band_bottom_percent": {"In 5s": 38, "O 2p": 6, "H 1s": 5, "P 3p": 2, "In 5p": 1, "the rest": 47}, "shares_of_the_highest_filled_state_percent": {"O 2p": 98, "the rest": 1}, "shares_of_the_lowest_empty_state_percent": {"In 5s": 37, "H 1s": 6, "O 2p": 4, "P 3p": 2, "the rest": 51}}, "structure": {"cell": {"a": 9.367, "b": 9.247, "c": 9.4, "alpha": 61.36, "beta": 89.85, "gamma": 80.61}, "sites": [["Na", "2i", 0.1894, 0.4834, 0.2979], ["Na", "2i", 0.2592, 0.9194, 0.1803], ["In", "2i", 0.1294, 0.2644, 0.7836], ["In", "2i", 0.3685, 0.7509, 0.7051], ["H", "2i", 0.0461, 0.1096, 0.2935], ["H", "2i", 0.1267, 0.117, 0.5125], ["H", "2i", 0.2175, 0.5501, -0.0116], ["H", "2i", 0.3854, 0.6149, 0.4009], ["H", "2i", 0.4942, 0.0482, 0.2009], ["H", "2i", 0.4531, 0.5964, 0.2569], ["P", "2i", 0.0828, 0.6929, 0.5432], ["P", "2i", 0.0947, 0.8517, 0.909], ["P", "2i", 0.3631, 0.3426, 0.9939], ["P", "2i", 0.3845, 0.1608, 0.5828], ["O", "2i", 0.0456, 0.0646, 0.2171], ["O", "2i", 0.0446, 0.6898, 0.3884], ["O", "2i", 0.0396, 0.1762, 0.435], ["O", "2i", 0.0521, 0.7364, 0.0766], ["O", "2i", 0.0799, 0.5289, 0.6977], ["O", "2i", 0.1605, 0.992, 0.9086], ["O", "2i", 0.1946, 0.7427, 0.8544], ["O", "2i", 0.2266, 0.7543, 0.5285], ["O", "2i", 0.2563, 0.431, 0.0718], ["O", "2i", 0.2719, 0.2898, 0.6007], ["O", "2i", 0.2892, 0.2212, 0.9669], ["O", "2i", 0.3114, 0.0226, 0.5852], ["O", "2i", 0.364, 0.6382, 0.2909], ["O", "2i", 0.4094, 0.4788, 0.8375], ["O", "2i", 0.4508, 0.259, 0.4246], ["O", "2i", 0.4932, 0.2359, 0.1196], ["O", "2i", 0.4929, 0.9245, 0.2718]], "relaxed_in": "r²SCAN", "starting_structure": "a measured one from the Crystallography Open Database"}, "ground_state": {"method": "r²SCAN", "program": "our DFT code", "energy_above_hull_meV_per_atom": 0, "magnetic_order": "none"}, "notes_on_the_results": {"notes": ["The rest of the states lies in shells that aren't named, such as most elements' outer s, or in no orbital, as between the atoms. At the conduction-band bottom it is so large that the named shells are a poor description. Most metals' empty p shells aren't projected on, so their neighbours' counts and shares take in part of that weight."]}, "run_times": {"this_property": ["Our DFT code, r²SCAN single point with density of states (62 atoms, 36 k-points, 294-point k-mesh for the density of states): 4.2 min on 16 vCPUs (AMD EPYC)."]}}